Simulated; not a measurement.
{"film": "amorphous In–Zn oxide (In:Zn = 1:1)", "defect": "an oxygen vacancy", "method": "Plane-wave PAW DFT in VASP 6.6.1, with the potentials In_d, Ga_d_GW, Zn, O and H, at 450 eV, in a periodic amorphous cell of about 72 metal atoms, made self-consistent at the one k-point (¼, ¼, ¼). Each run begins with a rough one in PBEsol, which in a charged cell gives a BRMIX warning, as it starts from neutral atoms. Every run is a single point at a structure that r²SCAN relaxed in our DFT code, in a cell that a learned potential had quenched. A defect's structure is a minimum from a search about one site. It needn't be the lowest there, nor its charge the stable one. The cell has one defect for about 100 O, and a uniform background cancels any charge. Its O are matched to the perfect film's by the least movement, which also names any vacant site, and a distance from the defect is from the nearest of that site and its H. The O K edge is the absorption of X-rays by one O's 1s electron, in the dipole approximation, as the mean of three polarisations. The cell is made self-consistent, without spin, with a whole 1s electron or half of one taken from that O and from the cell, in the meta-GGA r²SCAN or LAK. With that density held, the empty levels are found at four special k-points. A line's energy is its level, plus the cost in total energy of the whole hole in the same functional, plus one constant for each method, which puts crystalline ZnO's highest peak at 537.6 eV, the median of seven published spectra, which span 1.1 eV. Lines are Gaussians, 1 eV wide at half height, and there are no vibrations or excitations of a second electron. Everything is for 528 to 548 eV. The edge is where the cross-section first reaches 0.25 Mb, the mean energy is weighted by it, and a peak is a maximum that stands out by 3% of the highest. An initial-state shift is the depth of r²SCAN's 1s level with no hole, less the mean in the perfect cell. For that, the levels of the half of the atoms that lie furthest from the defect are aligned with the perfect cell's. The O is the hydroxyl's, or at a vacancy the one within 4 Å whose level the vacancy changes most, up or down. It's compared with the O at the same site of the perfect film. A film's spectrum would be the mean over all its O. In, Ga and Zn count as bonded to O within 2.65, 2.35 and 2.5 Å, and to H within 2.45, 2.2 and 2.25, and H to O within 1.3.", "film's_making": "The film is modelled by 7 cubic, periodic and stoichiometric cells of 162 atoms, with no surface and no hydrogen of their own. A learned potential cooled each from a melt, at 10 K/ps from 1,900 to 700 K, at no pressure. 5 more of this film's cells were dropped for beginning to crystallise. r²SCAN relaxed the cells to zero pressure, though a cube keeps a shear stress of about 1 GPa, and aged them: it put a vacancy (neutral, and +2) or a proton at each O, or a hydride beside each metal atom, relaxed, undid that and relaxed again, and kept any form that was over 0.04 eV lower with no O–O or metal–metal bond. A wider search can still find lower ones. A sputtered or ALD film isn't made so, and its structure may differ.", "known_errors": "At three sites in r²SCAN with a whole hole, a 3×3×3 mesh in place of the four k-points changed the cross-section by 1% on average, and moved the edge and peaks by at most 0.1 eV, though a faint peak can come or go. No larger cell was tried, and no second code has repeated a spectrum.", "lab_check": "Six measured peaks of crystalline β-Ga₂O₃, In₂O₃ and Mg(OH)₂ were compared with our nearest ones. On the scale that we had fixed beforehand, from the highest peaks of ZnO and MgO, r²SCAN's with a whole hole were 1.0 eV off on average, or 30% of the peaks' spacing, which misses our bar of 15%. That matched different peaks of MgO, so after seeing the spectra we set the scale here on ZnO alone. On it the miss is 0.5 eV (15%) with a whole hole in either functional, which is no fresh test. Half a hole does as well on the oxides, but gives no separate first peak in the hydroxide. The heights weren't checked, and we found no measured spectrum of a film like these or of a defect.", "series": "O K edges: oxygen vacancies in amorphous In–Zn oxide (In:Zn = 1:1)", "cell": {"name": "cell 4, site 109", "atoms_with_no_defect": "In36 Zn36 O90", "side_Å": 12.76, "film's_density_g/cm³": 6.32}, "charge": "0", "metals_about_the_vacant_site_in_the_perfect_film": "In4", "atoms_within_4_Å_of_the_defect_or_described_below,_by_their_numbers_in_this_cell,_xyz_in_Å": "the vacant site: 0.00 0.00 0.00; In 32: 1.47 -0.78 0.17; In 20: 0.15 2.14 -0.17; In 2: -0.82 -0.22 2.13; O 126: -2.27 -0.86 0.82; O 121: -1.76 1.55 -1.06; In 3: -2.14 -0.48 -1.46; O 156: 0.03 1.70 2.09; O 88: -0.50 -0.19 -2.82; O 82: 2.24 -0.77 -1.79; Zn 71: 1.24 0.65 -2.80; O 147: 2.78 0.36 1.64; O 97: 0.26 -1.98 2.76; O 86: 0.65 2.57 -2.33; O 145: -2.30 -2.54 -1.21; O 89: 2.46 -2.41 1.37; O 110: 1.86 3.23 0.56; O 154: 0.96 -3.64 -0.63; Zn 42: 1.90 1.69 3.06", "about_this_form": ["In r²SCAN this form's highest filled level lies 0.3 to 0.7 eV under the conduction edge. ", "The film doesn't go back once this defect is undone, so its changes include a lasting rearrangement."], "O": "atom 154", "is": "the most changed O within 4 Å", "neighbours_(and_how_many_O_each_metal_has)": "Zn at 1.85 Å (4 O), In at 2.13 Å (6 O), In at 2.19 Å (6 O)", "from_the_defect_Å": 3.82, "in_the_perfect_film": "Zn at 1.90 Å (4 O), In at 2.23 Å (6 O), In at 2.31 Å (5 O), In at 2.32 Å (6 O)", "moved_from_there_Å": 0.29, "initial-state_shift_in_r²SCAN_eV": -0.49, "of_which_the_change_from_the_perfect_film_eV": -0.55, "absorption_in_the_perfect_film": {"cross-section_in_Mb_at_every_0.5_eV_from_528_eV": {"r²SCAN, whole hole": "0.00 0.00 0.00 0.00 0.01 0.04 0.15 0.35 0.53 0.79 0.95 0.91 0.91 0.86 0.78 0.69 0.56 0.52 0.57 0.63 0.66 0.61 0.63 0.62 0.54 0.49 0.44 0.37 0.36 0.36 0.35 0.36 0.36 0.36 0.37 0.38 0.38 0.37 0.32 0.32 0.36", "r²SCAN, half a hole": "0.00 0.00 0.00 0.01 0.04 0.12 0.24 0.37 0.56 0.78 0.89 0.96 1.02 1.03 0.98 0.81 0.67 0.66 0.73 0.79 0.75 0.77 0.80 0.75 0.69 0.63 0.53 0.46 0.45 0.43 0.43 0.43 0.42 0.43 0.43 0.43 0.42 0.37 0.35 0.39 0.44", "LAK, whole hole": "0.00 0.00 0.00 0.00 0.01 0.05 0.17 0.37 0.55 0.80 0.94 0.91 0.90 0.83 0.73 0.65 0.52 0.49 0.54 0.60 0.62 0.58 0.59 0.60 0.53 0.47 0.43 0.38 0.37 0.38 0.36 0.36 0.36 0.35 0.36 0.36 0.37 0.35 0.32 0.31 0.36"}, "peaks_in_eV_(and_Mb)": {"r²SCAN, whole hole": "533.0 (0.95), 537.9 (0.66), 546.0 (0.38)", "r²SCAN, half a hole": "534.4 (1.03), 537.5 (0.79), 538.9 (0.80)", "LAK, whole hole": "533.0 (0.94), 537.9 (0.62), 539.3 (0.60)"}, "edge_eV": {"r²SCAN, whole hole": 531.26, "r²SCAN, half a hole": 531.03, "LAK, whole hole": 531.21}, "mean_energy_eV": {"r²SCAN, whole hole": 538.22, "r²SCAN, half a hole": 538.28, "LAK, whole hole": 538.19}}, "absorption_with_the_defect": {"cross-section_in_Mb_at_every_0.5_eV_from_528_eV": {"r²SCAN, whole hole": "0.00 0.00 0.00 0.01 0.05 0.11 0.21 0.37 0.55 0.70 0.77 0.87 0.88 0.83 0.76 0.59 0.54 0.56 0.54 0.53 0.54 0.60 0.62 0.60 0.59 0.54 0.44 0.41 0.41 0.38 0.37 0.39 0.43 0.45 0.46 0.44 0.41 0.38 0.40 0.46 0.46", "r²SCAN, half a hole": "0.00 0.00 0.01 0.05 0.10 0.18 0.30 0.42 0.54 0.64 0.77 0.95 1.01 1.00 0.83 0.69 0.70 0.68 0.65 0.63 0.68 0.73 0.72 0.75 0.75 0.63 0.55 0.53 0.48 0.44 0.45 0.45 0.47 0.52 0.53 0.48 0.43 0.43 0.51 0.55 0.49", "LAK, whole hole": "0.00 0.00 0.00 0.01 0.05 0.11 0.22 0.39 0.56 0.70 0.77 0.86 0.85 0.79 0.74 0.57 0.52 0.54 0.50 0.50 0.51 0.57 0.59 0.57 0.57 0.54 0.45 0.42 0.42 0.38 0.37 0.40 0.43 0.44 0.43 0.41 0.38 0.37 0.40 0.45 0.45"}, "peaks_in_eV_(and_Mb)": {"r²SCAN, whole hole": "533.8 (0.89), 536.4 (0.56), 538.9 (0.63), 544.9 (0.46)", "r²SCAN, half a hole": "534.2 (1.02), 539.7 (0.76), 544.7 (0.53), 547.4 (0.55)", "LAK, whole hole": "533.7 (0.87), 538.9 (0.59), 544.5 (0.44)"}, "edge_eV": {"r²SCAN, whole hole": 531.15, "r²SCAN, half a hole": 530.81, "LAK, whole hole": 531.08}, "mean_energy_eV": {"r²SCAN, whole hole": 538.57, "r²SCAN, half a hole": 538.6, "LAK, whole hole": 538.54}}, "change_from_the_perfect_film_eV": {"edge": {"r²SCAN, whole hole": -0.11, "r²SCAN, half a hole": -0.22, "LAK, whole hole": -0.13}, "mean energy": {"r²SCAN, whole hole": 0.34, "r²SCAN, half a hole": 0.32, "LAK, whole hole": 0.35}}, "run_times": ["r²SCAN ground state, with core levels and field gradients, in VASP, 2 runs (161 to 162 atoms): 439 to 468 s each on 16 vCPUs (Intel Xeon).", "r²SCAN single point with a core hole, and its absorption at that density, in VASP, 2 runs (161 to 162 atoms): 1,252 to 1,861 s each on 16 vCPUs (AMD EPYC, Intel Xeon).", "r²SCAN single point with half a core hole, and its absorption at that density, in VASP, 2 runs (161 to 162 atoms): 1,719 to 2,374 s each on 16 vCPUs (AMD EPYC, Intel Xeon).", "LAK single point with a core hole, and its absorption at that density, in VASP, 2 runs (161 to 162 atoms): 1,490 to 2,556 s each on 16 vCPUs (Intel Xeon).", "LAK ground state, with core levels and field gradients, in VASP, 2 runs (161 to 162 atoms): 545 to 811 s each on 16 vCPUs (AMD EPYC, Intel Xeon)."]}